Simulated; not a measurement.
{"formula": "K2Co3V2O8(OH)2", "space_group": "C2/m", "property": "orbital make-up of the electronic states", "method": {"name": "r²SCAN+U (U = 2.3 eV on Co and 1 eV on V), with Löwdin's projections of the states", "program": "our DFT code", "known_error": "In our tests on eleven compounds of Cr to Ni, VASP's U, which acts on other orbitals than our DFT code's, gave the d states 1 to 9 points more of the valence edge, in one made the lowest empty state another band's, and moved the d states' centre up by up to 0.4 eV and the anion's p down by up to 0.6 in the five where those were compared, while another choice of orbitals often changes a share by 10 to 60% of itself."}, "notes": ["Our DFT code projects the states on free atoms' orbitals, made orthogonal by Löwdin's method, and our own script averages over energy, so counts and shares are approximate.", "A shell's centre is the mean energy of the middle 80% of its filled states, over all its element's atoms, and its marks are the means around their 10% and 90% points. Its count includes its share of the bonds, so a formally empty shell has one too.", "What a shell has below the lowest energy that is counted, as in the 2s bands of N, O and F, is left out, so its count can be short.", "Energies are from the valence-band top, and states are counted down to −12 eV, or −17 for K 3p. A shell may have gaps between its marks, so its centre is a mean and needn't be a level. Weight in a distant band can pull a mark far out, and the centre too.", "The U lowers the filled states of the shell that it acts on and raises the empty ones, so these figures depend on its size.", "The shares of the highest filled and the lowest empty state are means over any states that are degenerate with them. Those within 0.3 eV can differ, since a flatter band nearby can outweigh that state.", "The rest of the states lies in shells that aren't named, such as most elements' outer s, or in no orbital, as between the atoms. Most metals' empty p shells aren't projected on, so their neighbours' counts and shares take in part of that weight.", "The remaining notes are on the crystal's structure and ground state.", "In our tests on oxides, the gap in r²SCAN with a U missed measured ones by 0.5 eV on average, and was about as often too wide as too narrow.", "r²SCAN+U can choose the wrong magnetic order, or give one to a crystal that really has none."], "caution": "The crystal's structure or ground state is in some doubt; see the notes after the results.", "values": {"filled_shells": {"K 3p": {"electrons_per_atom": 6.0, "centre_eV": -12.15, "lower_mark_eV": -12.3, "upper_mark_eV": -12.0}, "Co 3d": {"electrons_per_atom": 7.2, "centre_eV": -2.44, "lower_mark_eV": -5.2, "upper_mark_eV": -0.3}, "V 3d": {"electrons_per_atom": 2.9, "centre_eV": -3.81, "lower_mark_eV": -5.1, "upper_mark_eV": -2.0}, "O 2p": {"electrons_per_atom": 5.0, "centre_eV": -3.08, "lower_mark_eV": -5.5, "upper_mark_eV": -1.1}, "H 1s": {"electrons_per_atom": 0.3, "centre_eV": -6.75, "lower_mark_eV": -7.5, "upper_mark_eV": -3.2}}, "shares_within_0.3_eV_of_the_valence_band_top_percent": {"Co 3d": 64, "O 2p": 33, "V 3d": 2, "the rest": 1}, "shares_within_0.3_eV_of_the_conduction_band_bottom_percent": {"V 3d": 62, "O 2p": 21, "Co 3d": 12, "the rest": 5}, "shares_of_the_highest_filled_state_percent": {"Co 3d": 53, "O 2p": 44, "V 3d": 2, "the rest": 1}, "shares_of_the_lowest_empty_state_percent": {"V 3d": 67, "O 2p": 17, "Co 3d": 9, "the rest": 8}}, "structure": {"cell": {"a": 15.1, "b": 5.97, "c": 5.25, "beta": 104.72}, "sites": [["K", "4i", 0.2352, 0, 0.2949], ["Co", "2a", 0, 0, 0], ["Co", "4h", 0, 0.261, 0.5], ["V", "4i", 0.3818, 0, 0.9112], ["O", "4i", 0.0704, 0, 0.7158], ["O", "4i", 0.2665, 0, 0.8213], ["O", "4i", 0.4174, 0, 0.2534], ["O", "8j", 0.0823, 0.2613, 0.2222], ["H", "4i", 0.1369, 0, 0.7523]], "relaxed_in": "r²SCAN+U (U = 2.3 eV on Co and 1 eV on V)", "starting_structure": "a calculated one from the Open Quantum Materials Database"}, "ground_state": {"method": "r²SCAN+U", "program": "our DFT code", "energy_above_hull_meV_per_atom": 0, "magnetic_order": "antiferromagnetic"}, "notes_on_the_results": {"notes": ["The highest energy at which K 3p holds most of the states is −11.95 eV, and the next band begins 4.35 eV above that.", "The remaining notes are on the crystal's structure and ground state.", "The electrons with a U may settle in several states, and this is the lowest that a search found in this cell."]}, "run_times": {"this_property": ["Our DFT code, r²SCAN+U single point with density of states (38 atoms, 60 k-points, 440-point k-mesh for the density of states, spin-polarised): 6.5 min on 16 vCPUs (AMD EPYC)."]}}